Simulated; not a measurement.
{"formula": "EuMg3Ge3", "space_group": "Cmcm", "property": "plasma frequency and Fermi velocity", "method": {"name": "r²SCAN", "program": "The DFT code and BoltzTraP2 26.3.1", "known_error": "In our tests on 28 metals, its plasma frequencies missed the measured ones by 13% in the median and were mostly too high, most of all in the magnets Fe and FeSn, at 1.7 and 2.6 times the measured."}, "notes": ["BoltzTraP2 interpolated the bands from 872 irreducible k-points. The sums over the Fermi surface are at 300 K, without spin–orbit coupling. The plasma frequency is Drude's, unscreened. All electrons are taken to have one mean free path λ, which isn't calculated. Correlations that make electrons heavier are left out.", "These are the figures of the magnetic order that is given, and can change much with that order.", "The remaining notes are on the crystal's structure and ground state.", "r²SCAN puts Eu's filled 4f levels too high, which narrows the gap of a compound of divalent Eu or closes it, and its volume can be 5% too small.", "r²SCAN can choose the wrong magnetic order in a metal."], "values": {"plasma_frequency_eV": 2.05, "rms_fermi_velocity_1e5_m_per_s": 4.43, "resistivity_times_mean_free_path_1e-16_ohm_m2": 57.7, "lowest_plasma_frequency_eV": 0.73, "highest_plasma_frequency_eV": 2.5, "resistivity_times_mean_free_path_along_best_axis_1e-16_ohm_m2": 38.3, "resistivity_times_mean_free_path_along_worst_axis_1e-16_ohm_m2": 357}, "structure": {"cell": {"a": 4.484, "b": 30.785, "c": 4.531}, "sites": [["Eu", "4c", 0, 0.0551, 0.25], ["Mg", "4c", 0, 0.6462, 0.25], ["Mg", "4c", 0, 0.7499, 0.25], ["Mg", "4c", 0, 0.8531, 0.25], ["Ge", "4c", 0, 0.1984, 0.25], ["Ge", "4c", 0, 0.4025, 0.25], ["Ge", "4c", 0, 0.4823, 0.25]], "relaxed_in": "r²SCAN", "starting_structure": "a calculated one from the Materials Project"}, "ground_state": {"method": "r²SCAN", "program": "dft", "energy_above_hull_meV_per_atom": 10, "magnetic_order": "antiferromagnetic"}, "notes_on_the_results": {"notes": ["The plasma frequency is 2.50 eV along c, 2.41 along a and 0.73 along b, with a root mean square of 2.05. On their own k-mesh, these sums have 0.18 states per eV and atom at the Fermi level.", "The resistivity times λ is 38.3 × 10⁻¹⁶ Ω m² along a, 43.3 along c and 357 along b, with a harmonic mean of 57.7."]}, "run_times": {"this_property": ["r²SCAN single point with band energies, 8 runs (14 atoms, 432 k-points, spin-polarised): from 70 s (bands at 79 k-points) to 2.4 min (bands at 320 k-points) on 16 vCPUs (AMD EPYC), summing to 16 min.", "BoltzTraP2, band interpolation and Boltzmann transport, 4 runs (14 atoms, 20 bands): from 6 s (79 irreducible k-points) to 9 s (872 irreducible k-points) on 4 vCPUs (AMD EPYC), summing to 29 s.", "Together these used 4.2 vCPU-hours."]}}